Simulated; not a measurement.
{"step": "Al(hfac)(CH3)2* → Al(CH3)2* + hfac*", "abbreviations": {"hfac": "hexafluoroacetylacetonate, C5HO2F6"}, "face": "θ-CuAl₂(101)", "about": "Part of a network of reactions for the thermal atomic layer deposition of CuAl2 on itself. The slab was cut from the crystal at rev-vdW-DF2's lattice (a = 6.044, c = 4.870 Å), and is 6.3 Å thick, with its lowest 42% of atoms held and Al and Cu outermost. In rev-vdW-DF2 its surface energy is 20% above that of the lowest face that was tried, (001), at chemical potentials midway between those of the film's equilibria with its two neighbouring solids. In rev-vdW-DF2's tests of this slab with Cl, CO and an adatom, a finer k-mesh than the energies' moved an energy of adsorption by up to 0.03 eV (2.5%), a wider cell (where the site was the same) by 0.01 eV (1.1%), and more held layers by 0.11 eV (10.4%), where the percentages are of those energies' mean size. By rev-vdW-DF2's static energies this ending would take up more Al even at the film's Al-poor limit, so a lone fragment here binds to a face that would probably be partly covered. The film is taken to be this form of the crystal, though it may grow in another, or be amorphous.", "method": "Plane-wave PAW DFT in our DFT code. rev-vdW-DF2 made the structures and vibrations, from starts that learned potentials proposed, and r²SCAN+rVV10, optB88-vdW and RPBE are single points on those structures. optB88-vdW is close kin to rev-vdW-DF2, so their agreement shows little, and RPBE has no dispersion, so it binds large fragments too weakly. A star marks what is adsorbed. Each fragment is alone in its cell on a clean face, where a film that grows is crowded and rough. Energies are electronic, with no zero-point energy unless they say so. The slab is Al64Cu32, with its lowest 40 atoms held, in a cell of 1.88 nm² by 25 Å, with a dipole correction. Its k-mesh is 2×2 shifted for structures and 2×2 shifted for energies, which are extrapolated from a Gaussian smearing of 0.2 eV. Each energy had a search for lower electronic states. rev-vdW-DF2's also tested for a magnet, and the other methods have spin only where it found one. Wavenumbers are with the slab held still, so by the reduced mass the stretch of a bond to one of its atoms is too low, by up to about half where that atom is much the lighter. Reactants and products are each at their lowest found, and apart, from runs that aren't among those timed here. Free molecules and solids were relaxed in rev-vdW-DF2 too, in cells and meshes of their own, and each method has one cutoff for them and the slab. Atoms count as bonded within 1.22 times the sum of their covalent radii plus 0.1 Å, and hollows of different stacking aren't told apart.", "search": "The learned potential PET-MAD began 32 scans, and refined the lowest. Another learned potential climbed from 32 copies of the lowest tops. DFT tried 2 of the lowest paths, and a lower one may exist. Moves between sites and conformers are taken to be faster than the step. One calculator jumped between all these structures, which is the likely cause of any warning on its trajectory's energy.", "known_errors": ["Against 15 barriers of small molecules on Ru, Rh, Ir and NiAl, derived from measurements (three are those of functionals that match molecular beams, one of them RPBE), the mean absolute error was 0.41 eV (46% of the mean size) in rev-vdW-DF2, 0.50 (55%) in r²SCAN+rVV10, 0.35 (39%) in optB88-vdW and 0.16 (18%) in RPBE. On average rev-vdW-DF2 put the 7 from the gas 0.56 eV (77%) too low, the 5 splittings on the surface 0.29 eV (31%) too low and the 3 recombinations 0.28 eV (22%) too high. In rev-vdW-DF2, 29 differences between them of over 0.2 eV (0.87 on average) were 58% off, and 86% had the right sign. So rev-vdW-DF2 missed our pass mark (0.2 eV and 25%, with differences under 50% off and 85% right in sign). RPBE met it. Trends between faces are barely tested. No measured case had a halogen, a precursor or a large ligand, or was on Mo or a silicide.", "In all 26 whole reactions that were checked against tabulated enthalpies (of metal halides, carbonyls and RuO₄), all four methods put the way from the gaseous precursor to the film too far uphill, by a mean 1.6 to 1.9 eV a molecule (47% to 57% of the mean size). Their spread doesn't show this error, and how it's shared among the steps is unknown.", "A random 162 steps were searched again on PET-MAD alone, about three times as hard and from another seed. In rev-vdW-DF2 its top was over 0.1 eV lower (about 14% of a typical barrier) in 24, and that much higher in 11. Only 10 of the lower ones were converged saddles that lead to the products, and those were at most 0.5 eV lower.", "As a test of the program alone, VASP made r²SCAN+rVV10 single points on the same structures for 1099 steps of smaller fragments without spin. Its barriers differed from our DFT code's by a mean 0.004 eV (0.6% of their mean size), and by at most 0.03."], "outcome": "On the lowest proposed path DFT found no saddle, and its products relaxed straight back to the reactants. The path may rise further, so the barrier is a lower bound for it. The top is no stationary point: DFT relaxed it with its reacting coordinates held where PET-MAD's path was highest, and with springs on any other bond within the adsorbate that was about to part.", "top_above_the_reactants_eV": {"rev-vdW-DF2": 0.82, "r²SCAN+rVV10": 0.87, "optB88-vdW": 0.85, "RPBE": 0.51, "range": "0.36 eV, 47% of their mean size (0.05 eV without RPBE)"}, "top_above_the_free_molecule_eV": {"rev-vdW-DF2": -0.94, "r²SCAN+rVV10": -1.15, "optB88-vdW": -1.13, "RPBE": 0.79, "range": "1.94 eV, 194% of their mean size (0.21 eV without RPBE)", "signs": "differ, but only by RPBE's"}, "reaction_energy_eV": {"rev-vdW-DF2": 0.69, "r²SCAN+rVV10": 0.68, "optB88-vdW": 0.73, "RPBE": 0.72, "range": "0.05 eV, 7% of their mean size (0.05 eV without RPBE)", "signs": "agree"}, "rates": {"about": "By transition-state theory, at kT/h over the highest in free energy of the top and the two sides, with no tunnelling, diffusion or count of equivalent paths. Where two fragments meet, a constant is per site, and is to be multiplied by both coverages. The adsorbate's atoms vibrate harmonically on a rigid slab, with imaginary modes and those under 50 cm⁻¹ raised to that, which understates the entropy of what is loosely bound.", "°C": [200, 300, 400], "forward": {"rev-vdW-DF2_zero_point_change_to_the_top_eV": -0.06, "rev-vdW-DF2_prefactor_over_the_top_at_300_°C_per_s": "3.3e+14", "log10_rate_constant_per_s": {"rev-vdW-DF2": [6.3, 7.8, 8.9], "r²SCAN+rVV10": [5.8, 7.4, 8.5], "optB88-vdW": [6.0, 7.6, 8.7], "RPBE": [7.7, 9.1, 10.1], "range": [1.9, 1.7, 1.6], "range_without_RPBE": [0.5, 0.4, 0.4]}}, "backward": {"rev-vdW-DF2_zero_point_change_to_the_top_eV": 0.0, "rev-vdW-DF2_prefactor_over_the_top_at_300_°C_per_s": "4.9e+12", "log10_rate_constant_per_s": {"rev-vdW-DF2": [11.3, 11.5, 11.7], "r²SCAN+rVV10": [10.6, 11.0, 11.3], "optB88-vdW": [11.4, 11.6, 11.8], "RPBE": [13.0, 13.1, 13.1], "range": [2.4, 2.1, 1.8], "range_without_RPBE": [0.8, 0.6, 0.5]}}, "from_the_gas": {"about": "Of an ideal gas that is trapped at every collision, and then either leaves or takes this step, on 15 sites a nm².", "collisions_per_site_and_s_at_10_Pa": [5000.0, 4500.0, 4200.0], "log10_chance_per_collision": {"rev-vdW-DF2": [0.0, 0.0, 0.0], "r²SCAN+rVV10": [0.0, 0.0, 0.0], "optB88-vdW": [0.0, 0.0, 0.0], "RPBE": [-15.8, -13.8, -12.4], "range": [15.8, 13.8, 12.4], "range_without_RPBE": [0.0, 0.0, 0.0]}}}, "in_rev-vdW-DF2": {"apart": {"Al(hfac)(CH3)2*": "O to 1 Al (×2); C to 1 Cu", "Al(CH3)2*": "Al to 1 Al and 1 Cu", "hfac*": "O to 1 Al; C to 1 Cu; C to 1 Al; O to 2 Al; F to 1 Al"}, "along_the_path": {"before": {"eV_against_the_top_on_the_structures_mesh": -0.49, "parting_Al1–O15_Å": 1.9, "bonded": "Al to 1 Al and 1 Cu; O to 1 Al (×2); C to 1 Cu"}, "top": {"eV_against_the_top_on_the_structures_mesh": 0.0, "parting_Al1–O15_Å": 2.96, "bonded": "Al to 1 Cu; O to 1 Al (×2); C to 1 Cu"}}, "at_the_top": {"bonds_to_the_slab_Å": {"Al1–Cu(s)": [2.44], "O10–Al(s)": [1.75], "C14–Cu(s)": [2.09], "O15–Al(s)": [1.75]}, "own_bonds_Å": {"Al1–C2": 1.97, "Al1–C6": 1.96, "O10–C11": 1.34, "C11–C12": 1.36, "C12–C14": 1.47, "C14–O15": 1.42, "C14–C16": 1.52, "C16–F17": 1.37, "C16–F18": 1.36, "C16–F19": 1.36, "C11–C20": 1.51, "C20–F21": 1.35, "C20–F22": 1.38, "C20–F23": 1.36}, "bader_charge_e": -1.52, "bader_charges_e": {"Al1": 2.04, "C2": -0.73, "C6": -0.73, "O10": -1.36, "C11": 0.6, "C12": -0.02, "C14": 0.37, "O15": -1.31, "C16": 1.68, "F17": -0.66, "F18": -0.62, "F19": -0.65, "C20": 1.7, "F21": -0.64, "F22": -0.65, "F23": -0.62}, "work_function_eV": {"clean": 4.58, "with_it": 5.03}, "d_band_centre_of_the_bonded_atoms_when_clean_eV": -3.3, "largest_move_of_a_slab_atom_Å": 0.74, "wavenumbers_cm-1": "39i 28 40 48 50 54 56 64 68 69 85 86 109 117 129 134 148 206 217 220 249 290 308 340 364 396 465 475 496 521 550 550 572 592 605 617 641 642 669 673 699 710 771 837 861 952 1012 1029 1058 1074 1105 1153 1163 1169 1178 1231 1349 1387 1388 1392 1396 1589 2916 2918 2988 2992 3000 3006 3092", "structure_Å": "Al1 0.00 0.00 2.10; C2 -1.79 -0.12 2.89; H3 -2.25 -1.10 2.66; H4 -1.74 -0.03 3.99; H5 -2.48 0.66 2.51; C6 1.65 0.07 3.16; H7 1.59 0.90 3.89; H8 1.74 -0.87 3.74; H9 2.57 0.20 2.58; O10 -2.58 -3.91 1.59; C11 -1.94 -4.88 2.27; C12 -0.60 -5.07 2.35; H13 -0.29 -5.93 2.94; C14 0.49 -4.29 1.75; O15 0.26 -2.90 1.56; C16 1.75 -4.43 2.60; F17 2.82 -3.77 2.04; F18 1.60 -3.89 3.84; F19 2.13 -5.72 2.78; C20 -2.88 -5.73 3.11; F21 -2.32 -6.89 3.52; F22 -4.02 -6.05 2.41; F23 -3.30 -5.06 4.21; Cu(s) 0.14 0.01 -0.35; Al(s) -3.38 -3.80 0.03; Cu(s) 0.71 -5.09 -0.17; Al(s) 0.64 -2.33 -0.05"}}, "notes": ["Whatever has over nine atoms other than H is in a wider cell than the rest. Each energy is taken against its own cell's clean slab.", "In RPBE the reactant lies above the free molecule at this structure, so that method's rates here mean little.", "No barrier was sought between the gas and its adsorbed state.", "In RPBE the top lies below the reactants or the products, so the barrier is only the rise to the higher of those."], "notes_on_the_results": {"doubts": ["hfac* moves an atom of the slab by 0.81 Å, so it doesn't simply lie on the face as that was cut."]}, "run_times": ["a search for a fragment's poses with the learned potential PET-MAD (119 atoms): 1,359 s on 16 vCPUs (Intel Xeon).", "a search for a step's saddles with the learned potential PET-MAD (119 atoms): 3,135 s on 16 vCPUs (AMD EPYC).", "rev-vdW-DF2 search for a saddle and its ends in our DFT code, with the learned potential PET-MAD choosing the steps (119 atoms): 5,353 s on 16 vCPUs (Intel Xeon).", "rev-vdW-DF2 relaxation of a slab in our DFT code (96 atoms): 142 s on 16 vCPUs (Intel Xeon).", "rev-vdW-DF2 single point on a slab in our DFT code, with a search for lower electronic states, 3 runs (96 to 119 atoms): 40 to 287 s each on 16 vCPUs (AMD EPYC, Intel Xeon).", "r²SCAN+rVV10 single point on a slab in our DFT code, with a search for lower electronic states, 2 runs (96 to 119 atoms): 136 to 192 s each on 16 vCPUs (AMD EPYC, Intel Xeon).", "optB88-vdW single point on a slab in our DFT code, with a search for lower electronic states, 2 runs (96 to 119 atoms): 31 to 132 s each on 16 vCPUs (AMD EPYC, Intel Xeon).", "RPBE single point on a slab in our DFT code, with a search for lower electronic states, 2 runs (96 to 119 atoms): 27 to 39 s each on 16 vCPUs (AMD EPYC).", "searches for saddles and their ends with a learned potential, and not DFT (119 atoms): 15 s on one shared H100.", "rev-vdW-DF2 force constants of an adsorbate by finite differences in our DFT code, 4 runs (119 atoms): 1,070 to 4,017 s each on 16 vCPUs (AMD EPYC, Intel Xeon)."]}